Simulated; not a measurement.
{"formula": "Y2Pd3Pt3", "space_group": "Pmmm", "property": "optical response and colour of a metal", "method": {"name": "r²SCAN", "program": "dft", "known_error": "In our tests on 21 metals, its reflectance near 633 nm missed the measured one by 4 percentage points in the median, but by 19 to 28 in copper, TiN and AuAl₂, and in an earlier test by 38 in VN."}, "notes": ["The spectrum is that of independent particles, without local fields or spin–orbit coupling. The free electrons' damping isn't calculated, but taken as 0.1 eV. The transitions between bands are smeared by 0.1 eV, and their lifetimes, which would smooth peaks and dips, are left out.", "A reflectance is a flat surface's at normal incidence, and the colour is that of its mirror reflection in daylight. They and ε are means over polarisations. The film is free-standing and has that mean ε, and the sunlight is AM1.5G. The sphere is far smaller than the wavelength, and a value for a range is a mean over photon energy.", "The lowest plasmon is taken as the first energy at which ε₁ rises through zero with an ε₂ under 2, or under 5 if that zero is sharp. The strongest peak of energy loss can lie far higher. Over 8 eV ε₁ often grazes zero, so the plasmon can be many eV wide, and another zero could have counted. Its energy hasn't been tested against measurement."], "structure": {"cell": {"a": 4.057, "b": 4.086, "c": 8.292}, "sites": [["Y", "2q", 0, 0, 0.2498], ["Pd", "1b", 0.5, 0, 0], ["Pd", "2t", 0.5, 0.5, 0.2491], ["Pt", "1d", 0.5, 0, 0.5], ["Pt", "1e", 0, 0.5, 0], ["Pt", "1g", 0, 0.5, 0.5]], "relaxed_in": "r²SCAN", "starting_structure": "a calculated one from the Alexandria database"}, "values": {"unscreened_plasma_energy_of_free_electrons_eV": 4.77, "least_unscreened_plasma_energy_over_polarisations_eV": 4.12, "polarisation_of_plasmon_and_onset": "along a", "lowest_plasmon_eV": 20.07, "interband_onset_eV": null, "reflectance_percent": {"450 nm": 59, "550 nm": 55, "633 nm": 49, "650 nm": 48}, "permittivity_at_633_nm": {"ε1": 17, "ε2": 20}, "interband_ε2": {"0.5 eV": 14, "0.75 eV": 9.6, "1 eV": 7.3, "1.25 eV": 9.7, "1.5 eV": 15, "2 eV": 21, "3 eV": 19, "5 eV": 10}, "colour_CIELAB": {"L*": 79, "a*": -3, "b*": -4, "C*": 5}, "sunlight_absorbed_by_an_opaque_piece_percent": 47, "daylight_through_a_10_nm_film_percent": 15, "width_of_hyperbolic_range_eV": 0.0, "absorption_of_a_small_sphere_in_water_um2_per_um3": {"400 to 700 nm": 9.5, "700 to 1350 nm": 5.7}, "mean_interband_ε2_from_800_to_2500_nm": 10}, "ground_state": {"method": "r²SCAN", "program": "dft", "energy_above_hull_meV_per_atom": 0, "magnetic_order": "none"}, "notes_on_the_results": {"notes": ["The free electrons' plasma energy is 4.77 eV (5.3 along a, 4.8 along b and 4.1 along c). The plasmon is given for light polarised along a, where the crystal conducts best. That polarisation's ε₁ first rises through zero at 1.19 eV, but with an ε₂ of 16 that is too damped to count as a plasmon. The lowest zero that is sharp, or has little loss, is the plasmon at 20.07 eV. By axis, the lowest plasmons are: none under 8 eV (a zero at 1.19 eV is too damped) along a, none under 8 eV (a zero at 1.04 eV is too damped) along b and 0.97 eV along c.", "Up to 8 eV, the mean ε₂ of the transitions between bands has local peaks of 30 at 2.4 eV and 13 at 4.6 eV. For light polarised along a, the ε₂ of the transitions between bands is already over 1 at 0.3 eV, the lowest energy that is looked at, so no onset is given. A clear window, in which it stays under 1 just above the plasmon, is looked for only where the plasmon lies under 5 eV.", "At 633 nm, depending on the polarisation, it reflects 47% along a, 47% along b and 53% along c, a contrast of 7 points by the unrounded values.", "Between 0.5 and 5 eV, a small sphere of it in water absorbs with its most prominent peak at 4.00 eV, where its cross-section for each volume is 45 μm² per μm³ and ε is −3.4 + 8.4i for the polarisation that absorbs most. The sphere's plasmon needs ε₁ near −3.5 and a small ε₂.", "From 3.93 eV to 4.29 eV, ε₁ is negative for one polarisation and positive for another, and that is the widest of several such stretches. But to count as hyperbolic it has to be larger in size than ε₂ in both, and no such range is 0.05 eV wide. Within that stretch it comes nearest at 4.10 eV, where ε is −2.1 + 7.9i along a, 0.47 + 8.9i along b and 2.5 + 9.2i along c."]}, "run_times": {"this_property": ["r²SCAN single point with independent-particle optics (8 atoms, 448 k-points, 224-point k-mesh for the optics, 148 bands, k·p interpolation between the k-points): 2.5 min on 4 vCPUs (AMD EPYC)."]}}